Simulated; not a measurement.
{"formula": "YAuZn11", "space_group": "C2/m", "property": "Bader charges", "method": {"name": "r²SCAN, with Bader's analysis of the density", "program": "our DFT code", "known_error": "In our tests on over 100 crystals, our DFT code's and VASP's mean charges of an element differed by 0.01 e in the median, and by about 0.3 e at most, in perchlorates, where our DFT code's match a calculation with all the electrons."}, "notes": ["Sites are numbered by element in the order of the structure's list, and are given only where an element's atoms differ by 0.05 e or more.", "A Bader charge is not an oxidation state: in a salt it's usually smaller, and in an alloy it also counts how the atoms share the space.", "Our own script averages the atoms' charges, and gives any maximum of the density on a bond between two like atoms of a non-metal or metalloid to those atoms.", "Electrons between the atoms, as in an electride, count as an atom's unless the density has a maximum there.", "The values leave out spin–orbit coupling."], "values": {"mean_charges_e": {"Y": 1.64, "Au": -1.08, "Zn": -0.05}, "charges_of_unlike_sites_e": {"Zn1": 0.07, "Zn2": -0.15, "Zn3": -0.09, "Zn4": 0.01}, "mean_basin_volumes_Å3": {"Y": 16.2, "Au": 21.4, "Zn": 14.9}}, "structure": {"cell": {"a": 5.16, "b": 12.525, "c": 6.742, "beta": 112.31}, "sites": [["Y", "2a", 0, 0, 0], ["Au", "2c", 0, 0, 0.5], ["Zn", "2d", 0, 0.5, 0.5], ["Zn", "4e", 0.25, 0.25, 0], ["Zn", "8j", 0.0999, 0.3899, 0.214], ["Zn", "8j", 0.1833, 0.1789, 0.3528]], "relaxed_in": "r²SCAN", "starting_structure": "a calculated one from the Alexandria database"}, "ground_state": {"method": "r²SCAN", "program": "our DFT code", "energy_above_hull_meV_per_atom": 21, "magnetic_order": "none"}, "run_times": {"this_property": ["Our DFT code, r²SCAN single point with Bader charges (13 atoms, 450 k-points): 26 s on 16 vCPUs (AMD EPYC)."]}}